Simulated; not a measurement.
{"formula": "C11H14Cl2O", "space_group": "P2_1", "property": "effective masses", "method": {"name": "r²SCAN+rVV10 without spin–orbit coupling or phonons, as the bare bands' conductivity masses, averaged over each edge's carriers at 300 K", "program": "The DFT code and BoltzTraP2 26.3.1"}, "notes": ["A carrier's mass is the harmonic mean over directions.", "The distance to the next band is the least at one k-point, among the states within 0.1 eV of the edge.", "Values are capped at 50 mₑ. A heavier mass is only rough, and the interpolation's noise can make it far too light.", "Coordinates of k are in the reciprocal axes of the conventional cell.", "The remaining notes are on the crystal's structure and ground state.", "In a crystal of molecules, the gap in r²SCAN+rVV10 was typically 35 to 45% narrower than by G₀W₀ in our tests."], "structure": {"cell": {"a": 6.456, "b": 8.306, "c": 10.145, "beta": 102.48}, "sites": [["C", "2a", -0.0158, 0, 0.0562], ["C", "2a", 0.0391, 0.4819, 0.7978], ["C", "2a", 0.1194, 0.3127, 0.7785], ["C", "2a", 0.1443, 0.078, 0.4417], ["C", "2a", 0.1639, 0.0253, 0.3028], ["C", "2a", 0.2203, 0.4648, 0.0444], ["C", "2a", 0.1908, 0.2015, 0.3458], ["C", "2a", 0.3123, 0.2749, 0.8832], ["C", "2a", 0.3653, 0.3469, 1.005], ["C", "2a", 0.3584, 0.9325, 0.2882], ["C", "2a", 0.4333, 0.8101, 0.8954], ["H", "2a", -0.0033, 0.2219, 0.7827], ["H", "2a", 0.0405, 0.1194, 0.0351], ["H", "2a", 0.0645, 0.2853, 0.3047], ["H", "2a", 0.102, 0.9132, 0.0359], ["H", "2a", 0.1625, 0.5655, 0.7822], ["H", "2a", 0.1554, 0.3003, 0.6786], ["H", "2a", 0.3343, 0.8027, 0.2938], ["H", "2a", 0.3487, 0.2531, 0.368], ["H", "2a", 0.3359, 0.7285, 0.9403], ["H", "2a", 0.3952, 0.9591, 0.1904], ["H", "2a", 0.4189, 0.1845, 0.8574], ["H", "2a", 0.3422, 0.9194, 0.8631], ["H", "2a", 0.4965, 0.9652, 0.3657], ["H", "2a", 0.5361, 0.2552, 0.1965], ["O", "2a", 0.2609, 0.5296, 0.1558], ["Cl", "2a", 0.1064, 0.5815, 0.5137], ["Cl", "2a", 0.3469, 0.0282, 0.5831]], "relaxed_in": "r²SCAN+rVV10", "starting_structure": "a measured one from the Crystallography Open Database"}, "values": {"electron_mass_mₑ": 10, "electron_masses_by_direction_mₑ": {"along b": 3.7, "at 4° from the normal to the bc plane": 49, "at 4° from c": "over 50"}, "electron_density_of_states_mass_mₑ": 11, "effective_density_of_conduction_states_at_300_K_per_cm3": 8.6e+20, "conduction_bottom_at": "Γ", "distance_to_the_next_conduction_band_eV": 0.02, "hole_mass_mₑ": 13, "hole_masses_by_direction_mₑ": {"at 4° from [101]": 5.6, "along b": 28, "at 22° from [10−1]": "over 50"}, "hole_density_of_states_mass_mₑ": 13, "effective_density_of_valence_states_at_300_K_per_cm3": 1.2e+21, "valence_top_at": "zone-boundary point k = (0.5, 0, −0.5)", "distance_to_the_next_valence_band_eV": 0.0}, "ground_state": {"method": "r²SCAN+rVV10", "program": "dft", "energy_above_hull_meV_per_atom": 183, "magnetic_order": "none"}, "notes_on_the_results": {"notes": ["Electrons, whose edge lies at Γ: 3.73 mₑ along b, 49.1 at 4° from the normal to the bc plane and 140 at 4° from c, with a harmonic mean of 10.1. Their density-of-states mass, with all bands and valleys, is 10.6 mₑ. At the edge's own wavevector, the next band lies 0.23 eV higher. Among the states within 0.1 eV of the edge, that vertical distance falls to about 0.02 eV.", "Holes, whose edge lies at the zone-boundary point k = (0.5, 0, −0.5): 5.59 mₑ at 4° from [101], 28.2 along b and 53 at 22° from [10−1], with a harmonic mean of 12.9. Their density-of-states mass, with all bands and valleys, is 13.1 mₑ. At the edge's own wavevector, the next band lies 0.04 eV lower. Among the states within 0.1 eV of the edge, that vertical distance falls to zero.", "The remaining notes are on the crystal's structure and ground state.", "Its volume ends 9% smaller and its cell's c ends 6% shorter than in the measured structure from which it began. The calculation leaves out thermal and zero-point expansion."], "on_the_method": {"known_error": "We have no test on crystals of molecules or on bands as narrow as its electrons' and holes', whose masses depend strongly on the functional, and whose real carriers often hop as small polarons."}}, "run_times": {"this_property": ["r²SCAN+rVV10 single point with band energies, 6 runs (56 atoms, 24 k-points): from 7 s (bands at 1 k-point) to 76 s (bands at 320 k-points) on 16 vCPUs (AMD EPYC), summing to 4.4 min.", "BoltzTraP2, band interpolation and Boltzmann transport (56 atoms, 6 bands, 379 irreducible k-points): 3 s on 4 vCPUs (AMD EPYC).", "Together these used 70 vCPU-minutes."]}}